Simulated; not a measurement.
{"formula": "C14H14ClN3O2", "space_group": "P2_1", "property": "orbital make-up of the electronic states", "method": {"name": "r²SCAN+rVV10, with Löwdin's projections of the states", "program": "our DFT code", "known_error": "In our tests on 61 crystals, our DFT code and VASP agreed within 0.05 eV on a centre and 1 point on a share nine times in ten, but another choice of orbitals often changes a share by 10 to 60% of itself, and typically moves a centre by 0.1 eV, or by 0.3 for an early metal's d and 0.7 for a metal's p."}, "notes": ["Our DFT code projects the states on free atoms' orbitals, made orthogonal by Löwdin's method, and our own script averages over energy, so counts and shares are approximate.", "A shell's centre is the mean energy of the middle 80% of its filled states, over all its element's atoms, and its marks are the means around their 10% and 90% points. Its count includes its share of the bonds, so a formally empty shell has one too.", "Energies are from the valence-band top, and states are counted down to −12 eV. A shell may have gaps between its marks, so its centre is a mean and needn't be a level. Weight in a distant band can pull a mark far out, and the centre too.", "The shares of the highest filled and the lowest empty state are means over any states that are degenerate with them. Those within 0.3 eV can differ, since a flatter band nearby can outweigh that state.", "The rest of the states lies in shells that aren't named, such as most elements' outer s, or in no orbital, as between the atoms.", "The remaining notes are on the crystal's structure and ground state.", "In a crystal of molecules, the gap in r²SCAN+rVV10 was typically 35 to 45% narrower than by G₀W₀ in our tests."], "caution": "Some of these results are doubtful; see the notes after them.", "values": {"filled_shells": {"C 2p": {"electrons_per_atom": 2.8, "centre_eV": -4.85, "lower_mark_eV": -9.3, "upper_mark_eV": -1.1}, "H 1s": {"electrons_per_atom": 0.7, "centre_eV": -5.24, "lower_mark_eV": -9.6, "upper_mark_eV": -2.5}, "O 2p": {"electrons_per_atom": 4.5, "centre_eV": -3.45, "lower_mark_eV": -7.7, "upper_mark_eV": -0.7}, "N 2p": {"electrons_per_atom": 3.1, "centre_eV": -4.56, "lower_mark_eV": -10.2, "upper_mark_eV": -1.0}, "Cl 3p": {"electrons_per_atom": 5.1, "centre_eV": -3.02, "lower_mark_eV": -6.4, "upper_mark_eV": -1.2}}, "shares_within_0.3_eV_of_the_valence_band_top_percent": {"C 2p": 66, "N 2p": 20, "O 2p": 6, "Cl 3p": 6, "H 1s": 1, "the rest": 1}, "shares_within_0.3_eV_of_the_conduction_band_bottom_percent": {"C 2p": 72, "O 2p": 13, "N 2p": 10, "H 1s": 2, "the rest": 3}, "shares_of_the_highest_filled_state_percent": {"C 2p": 70, "N 2p": 17, "O 2p": 7, "Cl 3p": 4, "H 1s": 1, "the rest": 1}, "shares_of_the_lowest_empty_state_percent": {"C 2p": 73, "O 2p": 12, "N 2p": 10, "H 1s": 2, "the rest": 3}}, "structure": {"cell": {"a": 6.553, "b": 3.79, "c": 26.298, "beta": 94.67}, "sites": [["C", "2a", 0.028, 0, 0.4204], ["C", "2a", 0.0294, 0.7294, 0.3377], ["C", "2a", 0.0845, 0.6188, 0.2455], ["C", "2a", 0.109, 0.2651, 0.7788], ["C", "2a", 0.1005, 0.1778, 0.9444], ["C", "2a", 0.1322, 0.9062, 0.3786], ["C", "2a", 0.1767, 0.1434, 0.6617], ["C", "2a", 0.1784, 0.4169, 0.5797], ["C", "2a", 0.2501, 0.4632, 0.2244], ["C", "2a", 0.2812, 0.2385, 0.6201], ["C", "2a", 0.2769, 0.3848, 0.172], ["C", "2a", 0.3088, 0.3467, 0.9502], ["C", "2a", 0.4351, 0.1943, 0.1576], ["C", "2a", 0.4637, 0.1186, 0.1041], ["H", "2a", -0.0182, 0.3657, 0.931], ["H", "2a", 0.0625, 0.0765, 0.9813], ["H", "2a", 0.086, 0.3636, 0.8169], ["H", "2a", 0.1055, 0.1418, 0.4521], ["H", "2a", 0.0991, -0.0437, 0.9179], ["H", "2a", 0.1652, 0.4793, 0.7559], ["H", "2a", 0.1638, 0.4837, 0.1429], ["H", "2a", 0.2309, 0.0672, 0.7829], ["H", "2a", 0.2567, -0.0035, 0.6926], ["H", "2a", 0.2911, 0.9786, 0.377], ["H", "2a", 0.3123, 0.5799, 0.9745], ["H", "2a", 0.4402, 0.1657, 0.6192], ["H", "2a", 0.4277, 0.1662, 0.9656], ["H", "2a", 0.4521, 0.5893, 0.814], ["O", "2a", 0.3462, 0.1949, 0.0676], ["O", "2a", 0.3573, 0.4499, 0.8994], ["N", "2a", 0.1401, 0.6199, 0.2964], ["N", "2a", 0.3303, 0.4767, 0.3062], ["N", "2a", 0.395, 0.3835, 0.2631], ["Cl", "2a", 0.3141, 0.5473, 0.5289]], "relaxed_in": "r²SCAN+rVV10", "starting_structure": "a measured one from the Crystallography Open Database"}, "ground_state": {"method": "r²SCAN+rVV10", "program": "our DFT code", "energy_above_hull_meV_per_atom": 278, "magnetic_order": "none"}, "notes_on_the_results": {"notes": ["What a shell has below the lowest energy that is counted, as in the 2s bands of N, O and F, is left out, so its count can be short. That limit may run through a band here, so the marks and centres of N 2p may depend on it.", "The remaining notes are on the crystal's structure and ground state.", "Its volume ends 8% smaller and its cell's b ends 7% shorter than in the measured structure from which it began. The calculation leaves out thermal and zero-point expansion."]}, "run_times": {"this_property": ["Our DFT code, r²SCAN+rVV10 single point with density of states (68 atoms, 84 k-points, 405-point k-mesh for the density of states): 4.5 min on 16 vCPUs (AMD EPYC)."]}}